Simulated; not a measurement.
{"formula": "Li2PuAlH8", "space_group": "P-1", "property": "band gap", "method": {"name": "HSE06, without phonons or spin–orbit coupling", "program": "dft", "known_error": "We have no test on such magnets, and in our tests on four magnetic dioxides of actinides HSE06 missed the measured gap by 0.3 eV on average."}, "notes": ["Whether the gap is direct is judged in the zone of the magnetic cell, which is twice as large as the crystal's primitive cell and folds its bands.", "HSE06 with spin–orbit coupling isn't set up here for magnets.", "Spin–orbit coupling, which is left out, splits a partly filled f shell, and may change this gap markedly.", "The remaining notes are on the crystal's structure and ground state.", "A partly filled 5f shell has several states in r²SCAN, and a calculation can end in one that is up to 0.1 eV per atom above the lowest, with another gap and another ranking of the magnetic orders. In our tests, r²SCAN's volumes for metals with moments on plutonium ran from 6% too small to 10% too large.", "The ground state's moments on plutonium are the spins alone, without the orbital moments that spin–orbit coupling brings. The real moments on plutonium, and their order, may be quite different, and in many such metals they vanish.", "DFT can miss strong correlation in the 5f bands of plutonium, so the real states at the Fermi level may be quite different.", "r²SCAN can give a metal moments that are too large, or that the real one lacks, and can choose the wrong order."], "caution": "The crystal's structure or ground state is in some doubt; see the notes after the results.", "structure": {"cell": {"a": 3.608, "b": 5.612, "c": 5.939, "alpha": 77.28, "beta": 74.52, "gamma": 88.94}, "sites": [["Li", "2i", 0.4117, 0.3973, 0.2376], ["Pu", "1a", 0, 0, 0], ["Al", "1b", 0, 0, 0.5], ["H", "2i", 0.1824, 0.2228, 0.6033], ["H", "2i", 0.1218, 0.7643, 0.7194], ["H", "2i", 0.3745, 0.008, 0.2505], ["H", "2i", 0.5254, 0.2863, 0.9365]], "relaxed_in": "r²SCAN", "starting_structure": "a calculated one from the Alexandria database"}, "values": {"band_gap_eV": 0.61, "gap_type": "indirect", "least_direct_gap_eV": 1.11, "band_gap_with_spin_orbit_eV": null}, "ground_state": {"method": "r²SCAN", "program": "dft", "energy_above_hull_meV_per_atom": 55, "band_gap_eV": 0.0, "band_gap_with_spin_orbit_eV": 0.0, "magnetic_order": "antiferromagnetic", "kind_of_order_is_decided_in_this_method": false}, "notes_on_the_results": {"notes": ["The structure was relaxed as a metal's, since r²SCAN leaves it no gap.", "The remaining notes are on the crystal's structure and ground state.", "The magnetic order is undecided, since the lowest states are too close to rank with confidence.", "The ground state's bands, in r²SCAN, touch or overlap only slightly, and that functional can close a real gap.", "Spin–orbit coupling takes the ground state's density of states at the Fermi level from 0.04 to 0.07 per eV per atom."]}, "run_times": {"this_property": ["HSE06 single point, 2 runs (24 atoms, 64 k-points, spin-polarised): 7.8 to 9.3 min each on 16 vCPUs (Intel Xeon).", "PBEsol+U single point, 2 runs (24 atoms, 16 k-points, spin-polarised): 14 to 39 s each on 4 vCPUs (Intel Xeon).", "PBEsol+U single point (24 atoms, 16 k-points, spin-polarised): 18 s on 16 vCPUs (Intel Xeon).", "PBEsol+U search for the lowest filling of the orbitals (24 atoms, 16 k-points, spin-polarised, light settings): 95 s on 4 vCPUs (Intel Xeon).", "Together these used 4.8 vCPU-hours."]}}